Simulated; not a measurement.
{"formula": "K3Fe2Se4", "space_group": "Pnma", "property": "band gap and magnetic moments under pressure", "method": {"name": "r²SCAN+rVV10, from cells of slightly less and more volume with the shape and atoms relaxed, at 0 K", "program": "dft", "known_error": "In our tests of r²SCAN on nine mostly stiff crystals without moments, the gap's dE/d ln V was on average 1.0 eV from the measured one and its dE/dP 7 meV per GPa, though a soft crystal's error per GPa can be many times that, and those tests say nothing of a magnet's slopes."}, "notes": ["The remaining notes are on the crystal's structure and ground state.", "Without a U, the gap in r²SCAN+rVV10 of a compound with moments on an open d shell can be several times too narrow.", "r²SCAN+rVV10 can choose the wrong magnetic order, or give one to a crystal that really has none."], "caution": "Some of these results are doubtful; see the notes after them.", "values": {"gap_slope_with_pressure_meV_per_GPa": -1.5, "gap_slope_with_log_volume_eV": 0.04, "least_direct_gap_slope_with_log_volume_eV": -0.03, "log_moment_slope_with_log_volume": 0.09, "hydrostatic_bulk_modulus_GPa": 24.8}, "structure": {"cell": {"a": 7.434, "b": 11.078, "c": 11.983}, "sites": [["K", "4c", 0.0848, 0.25, 0.2359], ["K", "8d", 0.0703, 0.0703, 0.8654], ["Fe", "8d", 0.0468, 0.1296, 0.5295], ["Se", "4c", 0.3037, 0.25, 0.4654], ["Se", "4c", 0.4025, 0.25, 0.8291], ["Se", "8d", 0.1573, 0.557, 0.6121]], "relaxed_in": "r²SCAN+rVV10", "starting_structure": "a measured one from the Crystallography Open Database"}, "ground_state": {"method": "r²SCAN+rVV10", "program": "dft", "energy_above_hull_meV_per_atom": 0, "band_gap_eV": 1.31, "magnetic_order": "antiferromagnetic"}, "notes_on_the_results": {"notes": ["With 2% less and more volume (steps of 0.02 in ln V), and the shape and atoms relaxed, in the same magnetic order, the pressure changes by +0.52 and −0.47 GPa, which is a bulk modulus of 24.8 GPa. Each 1% of volume changes a by 0.34%, b by 0.32% and c by 0.35%.", "The r²SCAN+rVV10 gap changes by −3 meV when squeezed and by −2 meV when stretched, so dE/d ln V is 0.04 eV and dE/dP is −1.5 meV per GPa. The two sides differ, so that slope is rough.", "The least direct gap changes by −1 meV when squeezed and by −2 meV when stretched, so its dE/d ln V is −0.03 eV and its dE/dP is 1.1 meV per GPa. The two sides differ, so that slope is rough.", "The integral of the spin density's size, which is 0.92 μB per atom, changes by −0.19% when squeezed and by +0.17% when stretched, so d ln m/d ln V is 0.09.", "A slope of under 1 eV in the volume is within the method's error, so even its sign is unsure."]}, "run_times": {"this_property": ["r²SCAN+rVV10 relaxation in a fixed cell, 6 runs (36 atoms, 54 k-points, spin-polarised): from 58 s (1 step) to 1.8 min (4 steps) on 16 vCPUs, summing to 9.3 min.", "r²SCAN+rVV10 single point with band energies, 3 runs (36 atoms, 54 k-points, bands at 20 k-points, spin-polarised): 64 s to 2.3 min each on 16 vCPUs, summing to 5.2 min.", "Together these used 3.9 vCPU-hours."]}}